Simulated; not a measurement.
{"formula": "Rb2Tl2PbBr6", "space_group": "C2/m", "property": "effective masses", "method": {"name": "r²SCAN+rVV10 without spin–orbit coupling or phonons, as the bare bands' conductivity masses, averaged over each edge's carriers at 300 K", "program": "The DFT code and BoltzTraP2 26.3.1", "known_error": "Without spin–orbit coupling, masses in compounds of Tl, Pb, Bi, Po or At can be far off, and in our tests on two lead chalcogenides were about four times the measured ones or more."}, "notes": ["A carrier's mass is the harmonic mean over directions.", "The distance to the next band is the least at one k-point, among the states within 0.1 eV of the edge.", "Spin–orbit coupling on its heavy atoms can change the masses markedly.", "Coordinates of k are in the reciprocal axes of the conventional cell.", "The remaining notes are on the crystal's structure and ground state.", "Without spin–orbit coupling, the gap in r²SCAN+rVV10 of a halide of Tl or Pb is typically about 10% too narrow.", "With spin–orbit coupling a gap in r²SCAN+rVV10 is usually too narrow, so it needn't be nearer the real one than the gap without."], "values": {"electron_mass_mₑ": 0.52, "electron_masses_by_direction_mₑ": {"along b": 0.38, "at 12° from the normal to the ab plane": 0.4, "at 12° from a": 1.7}, "electron_density_of_states_mass_mₑ": 0.62, "effective_density_of_conduction_states_at_300_K_per_cm3": 1.2e+19, "conduction_bottom_at": "zone-boundary point k = (0, 1, 0)", "distance_to_the_next_conduction_band_eV": 0.45, "hole_mass_mₑ": 1.4, "hole_masses_by_direction_mₑ": {"at 2° from [101]": 0.66, "along b": 2.0, "at 4° from [10−1]": 10}, "hole_density_of_states_mass_mₑ": 3.4, "effective_density_of_valence_states_at_300_K_per_cm3": 1.6e+20, "valence_top_at": "near k = (0, 0.51, 0)", "distance_to_the_next_valence_band_eV": 0.28}, "structure": {"cell": {"a": 8.538, "b": 13.814, "c": 7.714, "beta": 110.26}, "sites": [["Rb", "4g", 0, 0.3422, 0], ["Tl", "4h", 0, 0.1807, 0.5], ["Pb", "2a", 0, 0, 0], ["Br", "4i", 0.2057, 0, 0.7475], ["Br", "8j", 0.2293, 0.1547, 0.2367]], "relaxed_in": "r²SCAN+rVV10", "starting_structure": "a calculated one from the Alexandria database"}, "ground_state": {"method": "r²SCAN+rVV10", "program": "dft", "energy_above_hull_meV_per_atom": 48, "magnetic_order": "none"}, "run_times": {"this_property": ["r²SCAN+rVV10 single point with band energies, 6 runs (11 atoms, 3×3×3 k-mesh): from 8 s (bands at 39 k-points) to 32 s (bands at 320 k-points) on 16 vCPUs, summing to 84 s.", "r²SCAN+rVV10 single point with band energies (11 atoms, 3×3×3 k-mesh, bands at 1 k-point): 7 s on 4 vCPUs (AMD EPYC).", "BoltzTraP2, band interpolation and Boltzmann transport (11 atoms, 5 bands, 626 irreducible k-points): 19 s on 4 vCPUs (Intel Xeon).", "Together these used 24 vCPU-minutes."]}}